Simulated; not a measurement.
{"film": "amorphous InGaZnO₄ of low density (5.53 g/cm³)", "defect": "none", "method": "Plane-wave PAW DFT in VASP 6.6.1, with the potentials In_d, Ga_d_GW, Zn, O and H, at 450 eV, in a periodic amorphous cell of about 72 metal atoms, made self-consistent at the one k-point (¼, ¼, ¼). Each run begins with a rough one in PBEsol, which in a charged cell gives a BRMIX warning, as it starts from neutral atoms. Every run is a single point at a structure that r²SCAN relaxed in our DFT code, in a cell that a learned potential had quenched. The O K edge is the absorption of X-rays by one O's 1s electron, in the dipole approximation, as the mean of three polarisations. The cell is made self-consistent, without spin, with a whole 1s electron or half of one taken from that O and from the cell, in the meta-GGA r²SCAN or LAK. With that density held, the empty levels are found at four special k-points. A line's energy is its level, plus the cost in total energy of the whole hole in the same functional, plus one constant for each method, which puts crystalline ZnO's highest peak at 537.6 eV, the median of seven published spectra, which span 1.1 eV. Lines are Gaussians, 1 eV wide at half height, and there are no vibrations or excitations of a second electron. Everything is for 528 to 548 eV. The edge is where the cross-section first reaches 0.25 Mb, the mean energy is weighted by it, and a peak is a maximum that stands out by 3% of the highest. An initial-state shift is the depth of r²SCAN's 1s level with no hole, less the mean in the perfect cell. The O were drawn at random. In, Ga and Zn count as bonded to O within 2.65, 2.35 and 2.5 Å, and to H within 2.45, 2.2 and 2.25, and H to O within 1.3.", "film's_making": "The film is modelled by 8 cubic, periodic and stoichiometric cells of 168 atoms, with no surface and no hydrogen of their own. A learned potential cooled each from a melt, at 10 K/ps from 1,900 to 700 K, in a swollen box that it then released, which left it less dense, with wider voids. r²SCAN relaxed the cells to zero pressure, though a cube keeps a shear stress of about 1 GPa, and aged them: it put a vacancy (neutral, and +2) or a proton at each O, or a hydride beside each metal atom, relaxed, undid that and relaxed again, and kept any form that was over 0.04 eV lower with no O–O or metal–metal bond. A wider search can still find lower ones. A sputtered or ALD film isn't made so, and its structure may differ.", "known_errors": "At three sites in r²SCAN with a whole hole, a 3×3×3 mesh in place of the four k-points changed the cross-section by 1% on average, and moved the edge and peaks by at most 0.1 eV, though a faint peak can come or go. No larger cell was tried, and no second code has repeated a spectrum.", "lab_check": "Six measured peaks of crystalline β-Ga₂O₃, In₂O₃ and Mg(OH)₂ were compared with our nearest ones. On the scale that we had fixed beforehand, from the highest peaks of ZnO and MgO, r²SCAN's with a whole hole were 1.0 eV off on average, or 30% of the peaks' spacing, which misses our bar of 15%. That matched different peaks of MgO, so after seeing the spectra we set the scale here on ZnO alone. On it the miss is 0.5 eV (15%) with a whole hole in either functional, which is no fresh test. Half a hole does as well on the oxides, but gives no separate first peak in the hydroxide. The heights weren't checked, and we found no measured spectrum of a film like these or of a defect.", "series": "O K edges: perfect cells of amorphous InGaZnO₄ of low density (5.53 g/cm³)", "cell": {"name": "cell 4", "atoms": "In24 Ga24 Zn24 O96", "side_Å": 13.16, "film's_density_g/cm³": 5.53}, "atoms": [{"O": "atom 79", "neighbours_(and_how_many_O_each_metal_has)": "In at 2.06 Å (6 O), In at 2.14 Å (5 O), In at 2.16 Å (6 O), In at 2.42 Å (6 O)", "initial-state_shift_in_r²SCAN_eV": -0.07, "cross-section_in_Mb_at_every_0.5_eV_from_528_eV": {"r²SCAN, whole hole": "0.00 0.00 0.00 0.00 0.01 0.03 0.10 0.26 0.60 1.00 1.14 1.02 0.77 0.53 0.46 0.47 0.49 0.54 0.61 0.62 0.53 0.51 0.59 0.65 0.66 0.59 0.52 0.53 0.56 0.55 0.51 0.44 0.38 0.36 0.35 0.34 0.33 0.33 0.34 0.36 0.38"}, "peaks_in_eV_(and_Mb)": {"r²SCAN, whole hole": "533.0 (1.14), 537.2 (0.63), 539.8 (0.66), 542.1 (0.56)", "r²SCAN, half a hole": "533.4 (1.28), 537.0 (0.73), 539.6 (0.78), 542.1 (0.71)", "LAK, whole hole": "533.0 (1.05), 537.1 (0.59), 539.7 (0.63), 542.1 (0.56)"}, "edge_eV": {"r²SCAN, whole hole": 531.47, "r²SCAN, half a hole": 531.33, "LAK, whole hole": 531.41}, "mean_energy_eV": {"r²SCAN, whole hole": 538.49, "r²SCAN, half a hole": 538.57, "LAK, whole hole": 538.48}}, {"O": "atom 100", "neighbours_(and_how_many_O_each_metal_has)": "Ga at 1.87 Å (4 O), Zn at 2.01 Å (4 O), In at 2.14 Å (5 O), In at 2.43 Å (5 O)", "initial-state_shift_in_r²SCAN_eV": 0.95, "cross-section_in_Mb_at_every_0.5_eV_from_528_eV": {"r²SCAN, whole hole": "0.00 0.00 0.00 0.00 0.00 0.00 0.01 0.04 0.12 0.34 0.72 0.98 1.05 1.02 1.03 1.12 0.95 0.75 0.74 0.75 0.70 0.67 0.63 0.63 0.62 0.58 0.52 0.44 0.39 0.36 0.34 0.33 0.32 0.30 0.27 0.26 0.29 0.30 0.29 0.29 0.30"}, "peaks_in_eV_(and_Mb)": {"r²SCAN, whole hole": "534.1 (1.05), 535.5 (1.12)", "r²SCAN, half a hole": "535.3 (1.17), 537.1 (1.02)", "LAK, whole hole": "534.1 (1.00), 535.4 (1.08), 539.7 (0.62)"}, "edge_eV": {"r²SCAN, whole hole": 532.34, "r²SCAN, half a hole": 532.19, "LAK, whole hole": 532.23}, "mean_energy_eV": {"r²SCAN, whole hole": 538.28, "r²SCAN, half a hole": 538.59, "LAK, whole hole": 538.25}}, {"O": "atom 136", "neighbours_(and_how_many_O_each_metal_has)": "Ga at 1.85 Å (4 O), Ga at 1.87 Å (4 O), Zn at 1.96 Å (4 O)", "initial-state_shift_in_r²SCAN_eV": 0.46, "cross-section_in_Mb_at_every_0.5_eV_from_528_eV": {"r²SCAN, whole hole": "0.00 0.00 0.00 0.00 0.00 0.00 0.00 0.02 0.08 0.23 0.41 0.66 0.93 1.00 1.02 1.06 1.09 0.97 0.82 0.80 0.79 0.75 0.67 0.54 0.49 0.54 0.58 0.53 0.48 0.48 0.46 0.40 0.37 0.39 0.39 0.35 0.31 0.31 0.35 0.38 0.39"}, "peaks_in_eV_(and_Mb)": {"r²SCAN, whole hole": "535.9 (1.09), 541.0 (0.58)", "r²SCAN, half a hole": "536.1 (1.22), 538.1 (1.05), 540.6 (0.74)", "LAK, whole hole": "535.8 (1.04), 540.9 (0.59)"}, "edge_eV": {"r²SCAN, whole hole": 532.56, "r²SCAN, half a hole": 532.62, "LAK, whole hole": 532.47}, "mean_energy_eV": {"r²SCAN, whole hole": 538.84, "r²SCAN, half a hole": 539.28, "LAK, whole hole": 538.78}}, {"O": "atom 89", "neighbours_(and_how_many_O_each_metal_has)": "Ga at 1.83 Å (4 O), Zn at 1.96 Å (4 O), In at 2.06 Å (5 O)", "initial-state_shift_in_r²SCAN_eV": -0.26, "cross-section_in_Mb_at_every_0.5_eV_from_528_eV": {"r²SCAN, whole hole": "0.00 0.00 0.00 0.00 0.01 0.05 0.14 0.27 0.39 0.49 0.53 0.66 0.90 0.99 0.93 0.83 0.77 0.72 0.69 0.66 0.66 0.66 0.59 0.52 0.52 0.56 0.55 0.51 0.49 0.44 0.39 0.38 0.38 0.39 0.39 0.36 0.32 0.31 0.33 0.35 0.35"}, "peaks_in_eV_(and_Mb)": {"r²SCAN, whole hole": "534.5 (0.99), 540.6 (0.57)", "r²SCAN, half a hole": "532.2 (0.47), 535.9 (0.99), 537.9 (0.84), 540.4 (0.73)", "LAK, whole hole": "534.3 (0.97), 540.5 (0.56)"}, "edge_eV": {"r²SCAN, whole hole": 531.41, "r²SCAN, half a hole": 531.3, "LAK, whole hole": 531.28}, "mean_energy_eV": {"r²SCAN, whole hole": 538.53, "r²SCAN, half a hole": 538.81, "LAK, whole hole": 538.45}}, {"O": "atom 115", "neighbours_(and_how_many_O_each_metal_has)": "Ga at 1.83 Å (4 O), In at 2.13 Å (5 O), In at 2.13 Å (5 O)", "initial-state_shift_in_r²SCAN_eV": -0.38, "cross-section_in_Mb_at_every_0.5_eV_from_528_eV": {"r²SCAN, whole hole": "0.00 0.00 0.00 0.00 0.00 0.01 0.05 0.16 0.42 0.82 1.08 0.98 0.71 0.51 0.44 0.49 0.58 0.68 0.82 0.91 0.94 0.92 0.75 0.62 0.58 0.50 0.45 0.45 0.43 0.38 0.34 0.34 0.35 0.36 0.38 0.38 0.36 0.35 0.35 0.35 0.35"}, "peaks_in_eV_(and_Mb)": {"r²SCAN, whole hole": "533.1 (1.09), 538.2 (0.95), 545.2 (0.38)", "r²SCAN, half a hole": "533.3 (1.11), 538.3 (1.17)", "LAK, whole hole": "533.0 (1.04), 538.0 (0.89), 545.1 (0.38)"}, "edge_eV": {"r²SCAN, whole hole": 531.71, "r²SCAN, half a hole": 531.72, "LAK, whole hole": 531.64}, "mean_energy_eV": {"r²SCAN, whole hole": 538.53, "r²SCAN, half a hole": 538.83, "LAK, whole hole": 538.48}}, {"O": "atom 121", "neighbours_(and_how_many_O_each_metal_has)": "Ga at 1.84 Å (4 O), Zn at 1.96 Å (4 O), In at 2.15 Å (5 O)", "initial-state_shift_in_r²SCAN_eV": -0.34, "cross-section_in_Mb_at_every_0.5_eV_from_528_eV": {"r²SCAN, whole hole": "0.00 0.00 0.00 0.00 0.00 0.02 0.06 0.18 0.39 0.69 1.03 1.11 0.90 0.71 0.64 0.63 0.64 0.66 0.66 0.67 0.72 0.77 0.67 0.51 0.48 0.52 0.53 0.49 0.47 0.44 0.39 0.39 0.40 0.42 0.45 0.46 0.44 0.38 0.31 0.28 0.28"}, "peaks_in_eV_(and_Mb)": {"r²SCAN, whole hole": "533.3 (1.13), 538.5 (0.77), 540.8 (0.53), 545.4 (0.46)", "r²SCAN, half a hole": "533.4 (1.03), 538.2 (0.97), 540.5 (0.70), 545.3 (0.55)", "LAK, whole hole": "533.2 (1.05), 538.4 (0.75), 540.8 (0.52), 545.2 (0.45)"}, "edge_eV": {"r²SCAN, whole hole": 531.69, "r²SCAN, half a hole": 531.7, "LAK, whole hole": 531.57}, "mean_energy_eV": {"r²SCAN, whole hole": 538.53, "r²SCAN, half a hole": 538.79, "LAK, whole hole": 538.46}}, {"O": "atom 111", "neighbours_(and_how_many_O_each_metal_has)": "Ga at 1.84 Å (4 O), Ga at 1.87 Å (4 O), In at 2.18 Å (6 O)", "initial-state_shift_in_r²SCAN_eV": 0.11, "cross-section_in_Mb_at_every_0.5_eV_from_528_eV": {"r²SCAN, whole hole": "0.00 0.00 0.00 0.00 0.00 0.00 0.01 0.04 0.10 0.23 0.42 0.72 0.97 0.97 0.83 0.82 0.98 1.15 1.18 1.00 0.80 0.75 0.74 0.66 0.55 0.49 0.47 0.45 0.41 0.37 0.33 0.30 0.29 0.32 0.37 0.40 0.40 0.34 0.27 0.23 0.23"}, "peaks_in_eV_(and_Mb)": {"r²SCAN, whole hole": "534.2 (1.00), 536.8 (1.19), 545.7 (0.41)", "r²SCAN, half a hole": "534.3 (0.80), 537.0 (1.29), 545.5 (0.50)", "LAK, whole hole": "534.2 (0.97), 536.6 (1.16), 545.6 (0.40)"}, "edge_eV": {"r²SCAN, whole hole": 532.56, "r²SCAN, half a hole": 532.64, "LAK, whole hole": 532.53}, "mean_energy_eV": {"r²SCAN, whole hole": 538.58, "r²SCAN, half a hole": 539.01, "LAK, whole hole": 538.54}}, {"O": "atom 130", "neighbours_(and_how_many_O_each_metal_has)": "Ga at 1.86 Å (4 O), Zn at 1.94 Å (4 O), In at 2.32 Å (6 O), In at 2.40 Å (6 O)", "initial-state_shift_in_r²SCAN_eV": 0.02, "cross-section_in_Mb_at_every_0.5_eV_from_528_eV": {"r²SCAN, whole hole": "0.00 0.00 0.00 0.00 0.00 0.00 0.02 0.07 0.19 0.43 0.70 0.89 0.94 0.83 0.80 0.89 0.96 1.02 1.04 0.91 0.74 0.65 0.62 0.59 0.53 0.48 0.43 0.38 0.32 0.31 0.36 0.40 0.40 0.39 0.39 0.41 0.41 0.40 0.38 0.35 0.34"}, "peaks_in_eV_(and_Mb)": {"r²SCAN, whole hole": "533.8 (0.94), 536.8 (1.05), 545.8 (0.41)", "r²SCAN, half a hole": "533.7 (0.85), 537.0 (1.26), 546.1 (0.49)", "LAK, whole hole": "533.9 (0.94), 536.7 (0.97), 543.9 (0.40)"}, "edge_eV": {"r²SCAN, whole hole": 532.15, "r²SCAN, half a hole": 532.02, "LAK, whole hole": 532.08}, "mean_energy_eV": {"r²SCAN, whole hole": 538.6, "r²SCAN, half a hole": 538.92, "LAK, whole hole": 538.58}}], "mean_spectrum_of_those_atoms": {"cross-section_in_Mb_at_every_0.5_eV_from_528_eV": {"r²SCAN, whole hole": "0.00 0.00 0.00 0.00 0.00 0.01 0.05 0.13 0.29 0.53 0.76 0.88 0.90 0.82 0.77 0.79 0.81 0.81 0.82 0.79 0.74 0.71 0.66 0.59 0.55 0.53 0.51 0.47 0.44 0.42 0.39 0.37 0.36 0.37 0.37 0.37 0.36 0.34 0.33 0.33 0.33", "r²SCAN, half a hole": "0.00 0.00 0.00 0.00 0.01 0.03 0.08 0.16 0.31 0.49 0.69 0.85 0.83 0.78 0.79 0.83 0.87 0.93 0.97 0.95 0.94 0.93 0.85 0.78 0.73 0.69 0.64 0.60 0.57 0.54 0.49 0.46 0.45 0.45 0.44 0.43 0.41 0.39 0.38 0.37 0.37", "LAK, whole hole": "0.00 0.00 0.00 0.00 0.00 0.02 0.06 0.15 0.32 0.56 0.75 0.86 0.88 0.80 0.75 0.77 0.79 0.79 0.79 0.75 0.70 0.66 0.61 0.57 0.54 0.52 0.49 0.46 0.43 0.41 0.38 0.36 0.36 0.36 0.37 0.36 0.35 0.33 0.32 0.32 0.32"}, "peaks_in_eV_(and_Mb)": {"r²SCAN, whole hole": "533.8 (0.90), 537.0 (0.82)", "r²SCAN, half a hole": "533.6 (0.86), 537.0 (0.97)", "LAK, whole hole": "533.8 (0.88), 536.7 (0.79)"}, "edge_eV": {"r²SCAN, whole hole": 531.9, "r²SCAN, half a hole": 531.82, "LAK, whole hole": 531.82}, "mean_energy_eV": {"r²SCAN, whole hole": 538.55, "r²SCAN, half a hole": 538.85, "LAK, whole hole": 538.5}}, "run_times": ["r²SCAN ground state, with core levels and field gradients, in VASP (168 atoms): 605 s on 16 vCPUs (AMD EPYC).", "r²SCAN single point with a core hole, and its absorption at that density, in VASP, 8 runs (168 atoms): 1,836 to 3,389 s each on 16 vCPUs (AMD EPYC, Intel Xeon).", "r²SCAN single point with half a core hole, and its absorption at that density, in VASP, 8 runs (168 atoms): 1,566 to 3,108 s each on 16 vCPUs (AMD EPYC, Intel Xeon).", "LAK single point with a core hole, and its absorption at that density, in VASP, 8 runs (168 atoms): 1,655 to 4,433 s each on 16 vCPUs (AMD EPYC, Intel Xeon).", "LAK ground state, with core levels and field gradients, in VASP (168 atoms): 904 s on 16 vCPUs (AMD EPYC)."]}